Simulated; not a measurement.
{"material": "amorphous SiO₂/largely crystalline HfO₂ with an oxide layer of 50% Al and 50% Na", "family": "dipole layers between amorphous silica and largely crystalline hafnia", "design": {"dopant": "Na", "codopant": "Al", "share": 50}, "added_cations_1e14_per_cm2": {"Al": 3.63, "Na": 3.63}, "method": "Learned potentials made this structure. NEP89 quenched the two films, and PET-MAD relaxed them, and then, with every mass set to 25 u, melted the middle of the stack at 5000 K, held it at 3200 K for 4.5 ps, cooled it to 1400 K in 9 ps and then to 100 K, and relaxed it. r²SCAN at 500 eV (PAW, Γ point, dipole correction) then relaxed it for up to 12 steps, towards 0.12 eV/Å. Atoms tagged 0 stayed where the potentials put them, and those tagged 2 moved as one body. The undoped stacks' and crystalline oxides' values were calculated beforehand in the DFT code, with the same PAW files. A threshold shift is the vacuum step of a blank, which is the same stack with a layer of HfO₂, less this stack's.", "check_against_measurements": "This method missed its check: for six elements, differences between mean shifts were 0.32 V off, where 0.25 was allowed and predicting no change gives 0.44. That supports a large change's direction, and not its size. The other quantities are unchecked. Measured with Al alone, in other stacks: +40 mV for each 10¹⁴/cm² (Suarez-Segovia et al., IEEE Electron Device Letters), and +0.12 V for 0.56 nm of its oxide (Zheng et al., IEEE Transactions on Electron Devices, 2022). No measured shift was compared for Na.", "limits": "There is no silicon channel, gate metal or fixed charge, and the layer was put at the interface by hand. The potentials have no explicit long-range electrostatics. PET-MAD's energies favour large dipoles more than r²SCAN's do, so it probably exaggerates differences between layers. The slab's free faces can set its gap. The melt's height is fixed by an assumed volume for each oxide, which the added thickness mostly repeats.", "note": "This is one small glass. Its step scatters from glass to glass by 0.6 to 1.2 V, depending on the layer, so only the mean of many is a prediction. A state's shares are as the DFT code divides it among the atoms, and another division would give other shares.", "zero_of_the_shifts": "The blank only adds HfO₂ to HfO₂, which should shift nothing, yet its vacuum step lies 0.26 ± 0.05 V from that of the stack with no layer, for an unknown cause. So the zero of these shifts is unsure by about that much, and those from the blank were mostly more negative than the measured ones.", "threshold_shift_of_all_cells_V": {"mean": -0.811, "standard_error": 0.077, "cells": 125, "mean_from_the_stack_with_no_layer": -0.545}, "r2SCAN": {"vacuum_step_hafnia_less_silica_eV": -0.953, "slab_gap_eV": 4.37, "highest_filled_state_shares": {"O": 0.95, "Si": 0.0, "Hf": 0.04, "Al": 0.01, "Na": 0.0}, "lowest_empty_state_shares": {"O": 0.5, "Si": 0.02, "Hf": 0.42, "Al": 0.02, "Na": 0.04}, "threshold_shift_V": 0.069, "largest_force_left_eV_per_angstrom": 0.096, "dopants": {"Al": {"effective_coordination_number": 4.07, "oxygen_bond_angstrom": 1.795, "share_of_its_oxygens_on_Si": 0.31, "share_of_its_oxygens_on_Hf": 0.69}, "Na": {"effective_coordination_number": 3.4, "oxygen_bond_angstrom": 2.344, "share_of_its_oxygens_on_Si": 0.55, "share_of_its_oxygens_on_Hf": 0.45}}, "Si_O_Si_bridges": 44, "oxygens_on_one_Si": 8, "O_O_bonds": 0}, "structure_from_the_learned_potentials": {"cell_angstrom": [10.5, 10.5, 28.0], "elements": "O Si O O O O Si O O O Si O O Si O O Si Si Si O O Si O O O Si Si O Si O O O Si O O Si Si O O Si O Si O Si O O O O Si Si O O Si O O Si O O Si O O O O O O O Si O O O Si O O O Hf O O O O O Hf O O Hf O O Hf O O O Hf O O O Hf O O O Hf O Hf O O O O O O O O O O O Hf O O Hf Hf Hf O O Hf O O Hf Hf Hf Hf Hf Hf Hf O O O Hf Hf Hf O O O O O O Hf O O O Al O Al O O O Na Na O Al Na Al O Na", "tags": "0100100010110011011101001011001101001001100010000001001000010111011011111122122211121122122121122121112221121222221121222221212221111111211112121111111111111111", "positions_angstrom": [[7.891, 5.193, 6.217], [9.332, 1.784, 10.3], [6.822, 0.282, 7.947], [1.609, 0.13, 7.898], [1.87, 1.539, 10.19], [0.536, 1.276, 5.776], [8.693, 3.921, 6.881], [8.406, 7.182, 7.918], [3.546, 8.979, 12.019], [0.491, 7.145, 7.811], [8.859, 4.672, 9.992], [7.811, 1.73, 9.765], [2.058, 3.404, 5.267], [9.74, 7.282, 8.857], [9.717, 6.08, 10.002], [7.076, 8.939, 9.831], [4.563, 2.6, 8.156], [1.838, 6.844, 16.031], [3.334, 5.016, 11.304], [7.36, 5.0, 10.52], [5.439, 8.671, 7.65], [9.928, 9.332, 11.138], [3.94, 5.146, 5.128], [1.858, 6.798, 5.538], [3.115, 5.145, 9.708], [4.308, 0.776, 5.827], [6.058, 5.932, 10.81], [1.548, 7.212, 14.536], [6.03, 9.64, 8.801], [7.02, 7.79, 5.744], [6.027, 9.768, 12.097], [3.963, 1.062, 11.832], [7.302, 1.797, 8.213], [9.82, 8.714, 9.624], [4.41, 7.724, 5.383], [0.564, 7.515, 6.214], [7.071, 8.69, 11.438], [9.622, 7.086, 5.586], [4.414, 2.258, 5.078], [3.186, 2.162, 10.913], [9.744, 0.489, 11.216], [1.221, 1.483, 8.7], [6.127, 2.892, 8.254], [3.434, 6.524, 5.864], [4.942, 5.095, 11.65], [3.928, 3.719, 7.201], [5.436, 10.142, 5.47], [4.317, 1.161, 7.419], [8.194, 6.815, 6.338], [3.628, 3.622, 5.612], [8.135, 2.38, 6.929], [2.529, 6.203, 12.053], [0.884, 2.815, 6.196], [3.536, 6.479, 7.474], [10.139, 1.54, 8.928], [1.424, 10.497, 6.276], [8.848, 4.271, 8.442], [2.868, 0.084, 5.539], [5.616, 8.594, 6.034], [9.502, 3.365, 10.81], [0.703, 9.109, 5.957], [6.573, 7.176, 11.736], [2.852, 3.512, 11.787], [4.821, 10.126, 9.799], [10.112, 3.799, 6.108], [4.106, 2.596, 9.682], [3.685, 6.54, 9.054], [1.507, 2.741, 7.713], [5.292, 6.517, 9.499], [8.6, 8.811, 11.998], [4.551, 10.074, 11.413], [2.852, 7.727, 9.729], [4.847, 0.938, 17.259], [10.337, 8.678, 18.869], [10.107, 0.627, 21.392], [8.36, 10.01, 21.105], [10.045, 0.929, 19.22], [6.608, 9.688, 22.917], [8.358, 7.287, 20.913], [8.355, 2.037, 20.906], [9.91, 4.909, 17.572], [5.039, 6.176, 17.393], [6.836, 10.334, 15.465], [4.856, 8.541, 22.494], [10.089, 6.154, 19.291], [10.046, 4.97, 15.14], [1.356, 8.543, 22.498], [1.356, 4.764, 21.108], [3.086, 0.977, 19.18], [4.856, 10.012, 21.103], [8.356, 3.288, 22.492], [4.986, 3.731, 17.229], [8.357, 4.762, 21.106], [1.337, 0.66, 17.273], [8.383, 7.55, 18.809], [3.108, 1.996, 22.861], [3.111, 7.247, 22.87], [8.26, 3.674, 17.175], [6.607, 5.876, 21.397], [3.112, 8.743, 19.127], [9.971, 10.186, 17.612], [8.409, 1.02, 17.191], [4.854, 4.763, 21.106], [6.603, 7.248, 22.865], [6.606, 1.996, 22.86], [3.093, 6.088, 19.09], [0.668, 6.462, 17.13], [4.853, 7.288, 20.91], [4.912, 8.918, 17.202], [4.854, 2.037, 20.906], [10.103, 1.995, 22.865], [1.356, 10.012, 21.105], [3.106, 0.627, 21.391], [1.353, 7.29, 20.915], [2.898, 10.413, 15.403], [8.322, 2.34, 18.816], [8.358, 8.54, 22.496], [10.055, 3.065, 15.154], [3.105, 9.689, 22.918], [1.353, 2.039, 20.908], [4.855, 3.288, 22.492], [10.108, 9.687, 22.921], [10.104, 7.245, 22.874], [1.472, 7.458, 18.833], [10.106, 5.878, 21.4], [1.278, 2.317, 18.715], [1.355, 3.29, 22.494], [6.608, 0.625, 21.39], [3.105, 5.878, 21.398], [6.571, 10.091, 17.491], [0.497, 3.173, 16.96], [2.924, 3.479, 18.527], [6.632, 0.902, 19.168], [6.627, 4.892, 17.746], [4.872, 7.585, 18.809], [4.793, 2.304, 18.732], [6.606, 4.436, 22.919], [6.665, 6.152, 19.336], [8.369, 8.973, 17.313], [10.044, 3.499, 19.152], [6.6, 3.432, 19.153], [10.106, 4.435, 22.922], [3.251, 10.083, 17.479], [3.104, 4.436, 22.921], [1.134, 2.125, 14.459], [8.5, 2.084, 14.49], [3.631, 4.95, 17.6], [10.11, 10.445, 15.489], [1.322, 0.648, 15.359], [8.259, 6.184, 17.335], [6.617, 8.643, 19.04], [2.786, 5.522, 16.157], [4.936, 1.004, 14.852], [1.963, 4.89, 13.988], [0.764, 8.698, 11.764], [8.366, 0.613, 15.338], [9.911, 7.135, 13.979], [2.304, 7.886, 11.379], [2.242, 8.195, 16.918], [3.397, 8.538, 14.256]]}, "structure_after_r2SCAN": {"cell_angstrom": [10.5, 10.5, 28.0], "elements": "O Si O O O O Si O O O Si O O Si O O Si Si Si O O Si O O O Si Si O Si O O O Si O O Si Si O O Si O Si O Si O O O O Si Si O O Si O O Si O O Si O O O O O O O Si O O O Si O O O Hf O O O O O Hf O O Hf O O Hf O O O Hf O O O Hf O O O Hf O Hf O O O O O O O O O O O Hf O O Hf Hf Hf O O Hf O O Hf Hf Hf Hf Hf Hf Hf O O O Hf Hf Hf O O O O O O Hf O O O Al O Al O O O Na Na O Al Na Al O Na", "tags": "0100100010110011011101001011001101001001100010000001001000010111011011111122122211121122122121122121112221121222221121222221212221111111211112121111111111111111", "positions_angstrom": [[7.891, 5.193, 6.217], [9.326, 1.823, 10.288], [6.822, 0.282, 7.947], [1.609, 0.13, 7.898], [1.878, 1.548, 10.188], [0.536, 1.276, 5.776], [8.693, 3.921, 6.881], [8.406, 7.182, 7.918], [3.538, 9.062, 12.009], [0.491, 7.145, 7.811], [8.836, 4.691, 9.99], [7.808, 1.744, 9.76], [2.058, 3.404, 5.267], [9.74, 7.282, 8.857], [9.699, 6.096, 10.004], [7.086, 8.925, 9.802], [4.563, 2.6, 8.156], [1.431, 8.027, 15.945], [3.289, 5.053, 11.361], [7.335, 4.998, 10.519], [5.439, 8.671, 7.65], [9.938, 9.385, 11.081], [3.94, 5.146, 5.128], [1.858, 6.798, 5.538], [3.079, 5.171, 9.754], [4.308, 0.776, 5.827], [6.04, 5.936, 10.826], [1.031, 8.269, 14.447], [6.03, 9.64, 8.801], [7.02, 7.79, 5.744], [6.069, 9.8, 12.063], [3.969, 1.103, 11.838], [7.302, 1.797, 8.213], [9.81, 8.735, 9.588], [4.41, 7.724, 5.383], [0.564, 7.515, 6.214], [7.081, 8.699, 11.406], [9.622, 7.086, 5.586], [4.414, 2.258, 5.078], [3.188, 2.198, 10.901], [9.733, 0.531, 11.213], [1.221, 1.483, 8.7], [6.127, 2.892, 8.254], [3.434, 6.524, 5.864], [4.902, 5.15, 11.687], [3.928, 3.719, 7.201], [5.436, 10.142, 5.47], [4.317, 1.161, 7.419], [8.194, 6.815, 6.338], [3.628, 3.622, 5.612], [8.135, 2.38, 6.929], [2.474, 6.261, 12.08], [0.884, 2.815, 6.196], [3.536, 6.479, 7.474], [10.139, 1.546, 8.924], [1.424, 10.497, 6.276], [8.848, 4.271, 8.442], [2.868, 0.084, 5.539], [5.616, 8.594, 6.034], [9.496, 3.392, 10.791], [0.703, 9.109, 5.957], [6.584, 7.194, 11.718], [2.854, 3.52, 11.79], [4.838, 10.154, 9.801], [10.112, 3.799, 6.108], [4.111, 2.62, 9.676], [3.679, 6.534, 9.062], [1.507, 2.741, 7.713], [5.287, 6.491, 9.493], [8.622, 8.838, 11.956], [4.585, 10.114, 11.419], [2.88, 7.749, 9.727], [4.366, 2.17, 17.154], [9.889, 9.925, 18.774], [9.637, 1.889, 21.325], [7.89, 11.273, 21.038], [9.566, 2.169, 19.148], [6.138, 10.951, 22.85], [7.888, 8.549, 20.846], [7.885, 3.3, 20.839], [9.458, 6.166, 17.555], [4.583, 7.407, 17.358], [6.375, 11.49, 15.391], [4.386, 9.804, 22.428], [9.623, 7.425, 19.231], [9.435, 6.149, 15.189], [0.886, 9.805, 22.431], [0.886, 6.027, 21.041], [2.623, 2.219, 19.098], [4.386, 11.274, 21.036], [7.886, 4.551, 22.425], [4.523, 4.962, 17.185], [7.887, 6.024, 21.039], [0.865, 1.924, 17.204], [7.915, 8.806, 18.748], [2.638, 3.258, 22.795], [2.641, 8.51, 22.803], [7.83, 4.884, 17.088], [6.137, 7.138, 21.33], [2.625, 10.002, 19.02], [9.51, 11.435, 17.538], [7.964, 2.28, 17.077], [4.384, 6.026, 21.04], [6.133, 8.51, 22.798], [6.136, 3.259, 22.793], [2.632, 7.339, 19.035], [0.271, 7.643, 17.072], [4.383, 8.551, 20.843], [4.439, 10.152, 17.135], [4.384, 3.3, 20.839], [9.633, 3.257, 22.798], [0.886, 11.275, 21.038], [2.636, 1.889, 21.324], [0.883, 8.553, 20.849], [2.34, 11.662, 15.255], [7.864, 3.575, 18.753], [7.888, 9.803, 22.429], [9.375, 4.267, 15.266], [2.635, 10.951, 22.851], [0.883, 3.302, 20.841], [4.385, 4.551, 22.425], [9.638, 10.95, 22.854], [9.634, 8.508, 22.807], [1.014, 8.707, 18.751], [9.636, 7.141, 21.333], [0.825, 3.568, 18.672], [0.885, 4.553, 22.427], [6.138, 1.888, 21.323], [2.635, 7.141, 21.332], [6.086, 11.318, 17.413], [0.059, 4.434, 16.966], [2.47, 4.729, 18.503], [6.165, 2.152, 19.078], [6.17, 6.132, 17.684], [4.398, 8.836, 18.741], [4.329, 3.52, 18.651], [6.136, 5.699, 22.853], [6.206, 7.405, 19.268], [7.904, 10.231, 17.268], [9.556, 4.753, 19.133], [6.153, 4.683, 19.081], [9.636, 5.698, 22.855], [2.773, 11.311, 17.348], [2.634, 5.699, 22.855], [0.538, 3.473, 14.489], [7.951, 3.253, 14.367], [3.183, 6.182, 17.573], [9.637, 11.69, 15.408], [0.81, 1.982, 15.327], [7.803, 7.424, 17.291], [6.142, 9.895, 18.969], [2.374, 6.71, 16.101], [4.478, 1.984, 14.637], [1.549, 5.723, 14.179], [0.83, 8.862, 11.675], [7.88, 1.791, 15.24], [9.351, 8.031, 14.069], [2.339, 7.934, 11.373], [1.793, 9.41, 16.796], [2.104, 10.007, 13.63]]}, "run_times": ["melt and quench of 2 cells with the learned potential PET-MAD, 64 runs (160 atoms): 2,497 to 6,176 s each on 4 vCPUs (AMD EPYC, Intel Xeon).", "r²SCAN relaxation, 125 runs (160 atoms): 102 to 936 s each on 16 vCPUs (AMD EPYC, Intel Xeon).", "HSE06 single point, 4 runs (160 atoms): 386 to 855 s each on 16 vCPUs (AMD EPYC, Intel Xeon)."]}